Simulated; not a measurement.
{"material": "amorphous Hf₆₀Y₂₇Al₁₃ oxide", "family": "amorphous high-κ oxides", "design": {"base": "Hf", "second": "Al", "second_percent": 13, "third": "Y", "third_percent": 27, "fourth": null, "fourth_percent": 0, "nitrogen": 0}, "nominal_atomic_percent": {"Al": 4.64, "Hf": 21.43, "O": 64.29, "Y": 9.64}, "method": "One cell of this glass, which learned potentials quenched from the melt and DFT then relaxed. One cell's values scatter about the glass's. Springs kept the hot anions from pairing. So fast a quench leaves more disorder than a real glass has, and the composition may really crystallise or unmix. VASP then calculated the cells in r²SCAN+rVV10 at one k-point, without spin. A cell counts as relaxed if no force is over 0.15 eV/Å. A learned potential proposes how the ions follow a strain or a field, and directions in which it slides are pinned. That can leave one cell's modulus a fifth too high. The moduli are Voigt's averages, an upper bound. Neighbours are counted within 1.32 times the cation's usual distance to its three nearest anions, and their means are over the cations. The mean bond length averages each kind of bond's median. The formation energy is from the elements' crystals and molecules, whose runs had their own cutoff and k-meshes, with no correction. The electrons' responses are plain r²SCAN's. The spectrum is of independent electrons on a finer mesh, with the empty bands raised by HSE06's shift. Tauc's line is fitted where α is 30,000 to 200,000 per cm, and no gap is given where it ends well below the cells' lowest transitions. The index is at 633 nm, from ε∞ in a finite field, with that spectrum's dispersion.", "check_against_measurements": {"summary": "Against measurements on dense films and bulk glasses of oxides and oxynitrides, this method's mean error, and its root-mean-square error in a change, were: density 1% low and 5% (45 cases); Young's modulus 18% low and 21% (29 cases); index 1% high and 3% (34 cases); dielectric constant κ 3% low and 37% (76 cases); Tauc gap 13% low and 23% (31 cases, and 1 with no value). Over amorphous materials of all sorts, they were 1% high and 2% for 50 bond lengths, and 1% high and 13% for 53 coordination numbers. No formation energy or thermal conductivity was compared.", "properties": {"density": {"bar": "met", "least_change_taken_as_resolved": "12%"}, "Young's modulus": {"bar": "missed, with an error in a change of 21% (23% among films), against a bar of 11% and 64% for predicting no change", "least_change_taken_as_resolved": "26%"}, "refractive index": {"bar": "missed, with an error in a change of 4.1% among films, against a bar of 3.5% and 19% for predicting no change", "least_change_taken_as_resolved": "7%"}, "dielectric constant κ": {"bar": "missed, with an error in a change of 37% (45% among films), against a bar of 15% and 90% for predicting no change", "least_change_taken_as_resolved": "57%"}, "Tauc gap": {"bar": "missed, with an error in a change of 23%, against a bar of 9% and 39% for predicting no change", "least_change_taken_as_resolved": "26%"}, "mean bond length": {"bar": "missed, with an error in a change of 2.7% among films, against a bar of 2% and 22% for predicting no change", "least_change_taken_as_resolved": "4%"}, "mean coordination number": {"bar": "missed, with an error in a change of 13% (15% among films), against a bar of 10% and 69% for predicting no change", "least_change_taken_as_resolved": "17%"}}}, "atoms_in_the_cell": {"Al": 4, "Hf": 21, "O": 63, "Y": 10}, "density_g_per_cm3": 7.609, "youngs_modulus_gpa": 132.863, "mean_coordination": 6.114, "mean_bond_length_angstrom": 2.132, "formation_energy_ev_per_atom": -3.707, "static_dielectric_constant": 16.948, "refractive_index": 2.017, "tauc_gap_ev": 5.408, "bulk_modulus_gpa": 96.707, "shear_modulus_gpa": 52.266, "electronic_dielectric_constant": 3.955, "hse06_gap_between_levels_at_gamma_ev": 5.304, "failures": [], "structure_from_the_learned_potential": {"cubic_cell_side_angstrom": 10.876, "positions_angstrom": {"Al": [[6.873, 3.91, 8.546], [9.37, 2.101, 8.426], [3.092, 2.768, 4.697], [0.33, 3.37, 2.562]], "Hf": [[6.379, 6.804, 0.77], [1.659, 2.856, 10.086], [2.171, 5.848, 4.136], [9.335, 4.509, 10.557], [6.214, 10.231, 1.806], [8.1, 5.053, 2.836], [6.534, 7.534, 7.758], [5.528, 7.533, 4.391], [0.259, 6.61, 1.624], [6.053, 2.634, 3.205], [2.037, 4.951, 7.248], [9.165, 5.041, 6.636], [6.144, 0.676, 7.812], [7.663, 10.06, 4.529], [4.49, 10.763, 5.161], [3.02, 1.307, 1.862], [4.328, 5.763, 9.446], [2.628, 8.242, 7.216], [3.507, 4.396, 1.266], [0.948, 9.992, 10.612], [10.356, 7.109, 8.71]], "O": [[10.529, 9.091, 9.22], [7.444, 8.139, 5.192], [2.677, 4.747, 10.272], [10.488, 2.957, 9.78], [5.264, 0.665, 9.62], [6.234, 9.453, 8.316], [1.976, 1.768, 5.557], [5.105, 1.148, 1.881], [5.631, 9.524, 3.741], [3.232, 0.065, 3.579], [7.856, 3.073, 2.142], [8.124, 9.725, 2.594], [6.769, 8.747, 0.39], [8.409, 8.048, 8.421], [8.979, 3.051, 6.934], [3.187, 4.398, 5.371], [5.595, 4.201, 9.723], [0.256, 4.46, 6.506], [6.155, 2.68, 7.509], [10.026, 7.016, 6.664], [0.955, 4.134, 4.005], [1.841, 10.674, 1.424], [1.283, 9.652, 6.749], [4.467, 6.207, 0.645], [3.589, 2.504, 0.243], [6.45, 0.021, 5.904], [1.964, 5.512, 2.038], [3.756, 7.005, 3.523], [10.024, 10.703, 0.346], [4.181, 0.404, 7.092], [3.961, 8.89, 5.714], [7.334, 0.537, 0.55], [1.608, 0.908, 9.804], [9.549, 9.877, 5.11], [8.308, 0.551, 8.412], [5.405, 3.876, 1.691], [5.523, 6.609, 6.095], [9.022, 5.358, 4.646], [6.582, 6.616, 2.822], [1.477, 6.648, 8.346], [2.046, 3.067, 8.135], [8.018, 3.089, 9.604], [2.171, 6.683, 5.969], [10.689, 1.174, 7.437], [10.411, 6.322, 10.635], [6.624, 4.258, 4.223], [9.355, 6.821, 2.51], [3.278, 3.036, 2.966], [2.485, 9.461, 9.102], [7.168, 0.944, 3.48], [4.267, 7.616, 8.41], [6.238, 6.713, 9.565], [0.903, 7.395, 3.566], [4.788, 2.164, 4.891], [7.165, 5.212, 7.374], [7.792, 5.414, 0.689], [4.394, 9.392, 1.186], [1.207, 8.248, 0.908], [1.357, 2.689, 1.313], [4.003, 4.953, 7.703], [10.355, 2.036, 3.357], [9.388, 5.309, 8.692], [10.148, 4.484, 1.656]], "Y": [[10.813, 2.51, 5.483], [4.534, 9.453, 9.817], [5.408, 4.31, 6.081], [2.085, 0.784, 7.623], [2.697, 8.922, 2.539], [10.05, 10.001, 7.183], [9.702, 7.586, 4.535], [8.995, 0.957, 2.006], [5.944, 2.33, 0.042], [8.336, 9.834, 10.039]]}}, "structure_relaxed_by_dft": {"cubic_cell_side_angstrom": 10.788, "positions_angstrom": {"Al": [[6.829, 3.977, 8.484], [9.316, 2.055, 8.407], [2.92, 2.758, 4.53], [0.369, 3.258, 2.561]], "Hf": [[6.269, 6.683, 0.752], [1.718, 2.862, 10.035], [2.165, 5.749, 4.12], [9.308, 4.43, 10.497], [6.097, 10.244, 1.789], [7.999, 4.959, 2.764], [6.513, 7.488, 7.608], [5.422, 7.497, 4.356], [0.262, 6.54, 1.623], [5.841, 2.642, 3.164], [2.043, 4.862, 7.176], [9.16, 4.955, 6.519], [6.143, 0.694, 7.778], [7.535, 10.034, 4.49], [4.355, 0.007, 5.157], [3.026, 1.13, 1.612], [4.234, 5.82, 9.342], [2.593, 8.178, 7.105], [3.519, 4.389, 1.263], [0.948, 9.884, 10.62], [10.313, 7.007, 8.64]], "O": [[10.469, 8.968, 9.208], [7.289, 8.14, 5.31], [2.591, 4.757, 10.182], [10.435, 2.83, 9.776], [5.269, 0.742, 9.568], [6.271, 9.402, 8.279], [2.109, 1.567, 5.566], [5.132, 1.255, 1.757], [5.516, 9.475, 3.674], [3.227, 0.188, 3.477], [7.732, 3.005, 1.951], [8.026, 9.635, 2.576], [6.432, 8.684, 0.44], [8.392, 7.959, 8.331], [8.991, 2.963, 6.861], [3.196, 4.352, 5.338], [5.577, 4.304, 9.677], [0.325, 4.373, 6.271], [6.129, 2.702, 7.485], [9.978, 6.938, 6.573], [1.295, 3.696, 3.983], [1.486, 10.588, 1.686], [1.221, 9.552, 6.667], [4.32, 6.294, 0.607], [3.654, 2.62, 0.2], [6.321, 0.11, 5.832], [1.874, 5.355, 2.077], [3.7, 6.858, 3.456], [9.914, 10.632, 0.271], [4.148, 0.236, 7.164], [3.834, 8.822, 5.511], [7.296, 0.497, 0.514], [1.944, 0.859, 10.038], [9.426, 9.872, 5.072], [8.243, 0.529, 8.361], [5.464, 4.117, 1.684], [5.406, 6.526, 6.025], [8.991, 5.315, 4.537], [6.522, 6.6, 2.81], [1.524, 6.566, 8.281], [1.977, 2.979, 8.063], [7.972, 3.086, 9.496], [2.153, 6.609, 5.916], [10.64, 1.076, 7.518], [10.374, 6.223, 10.548], [6.618, 4.191, 4.186], [9.253, 6.799, 2.433], [3.526, 2.936, 2.842], [2.402, 9.376, 8.999], [7.027, 0.961, 3.411], [4.25, 7.623, 8.256], [6.179, 6.725, 9.454], [0.87, 7.309, 3.574], [4.704, 2.173, 4.889], [7.174, 5.227, 7.279], [7.784, 5.393, 0.638], [4.04, 9.836, 1.103], [1.271, 8.15, 0.929], [1.411, 2.614, 1.325], [3.982, 4.861, 7.666], [10.17, 2.049, 3.389], [9.43, 5.168, 8.586], [10.085, 4.417, 1.718]], "Y": [[0.004, 2.299, 5.492], [4.482, 9.469, 9.697], [5.359, 4.234, 6.019], [2.085, 0.685, 7.69], [2.557, 8.935, 2.674], [9.912, 9.841, 7.167], [9.559, 7.556, 4.457], [8.93, 0.937, 1.965], [6.027, 2.43, 0.057], [8.205, 9.69, 9.972]]}}, "run_times": ["melt and quench on the learned potential PET-MAD-S 1.6 (with VASP's single points, to correct its pressure), 6 runs (98 atoms): 4,176 to 7,207 s each on 4 vCPUs (AMD EPYC, Intel Xeon).", "r²SCAN+rVV10 relaxation in VASP, 6 runs (98 atoms): 342 to 1,182 s each on 16 vCPUs (AMD EPYC).", "r²SCAN response to a field in VASP, 4 runs (98 atoms): 1,324 to 2,942 s each on 16 vCPUs (AMD EPYC).", "r²SCAN+rVV10 force constants in VASP, 4 runs (98 atoms): 681 to 911 s each on 16 vCPUs (AMD EPYC).", "r²SCAN+rVV10 elastic constants in VASP, 6 runs (98 atoms): 856 to 1,646 s each on 16 vCPUs (AMD EPYC, Intel Xeon).", "HSE06 levels in VASP, 4 runs (98 atoms): 235 to 375 s each on 16 vCPUs (AMD EPYC).", "r²SCAN optical spectrum in VASP, 4 runs (98 atoms): 577 to 1,163 s each on 16 vCPUs (AMD EPYC, Intel Xeon)."]}